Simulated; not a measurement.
{"formula": "C7H7ClN4O", "space_group": "P-1", "property": "relaxed structure and formation energy", "method": {"name": "r²SCAN+rVV10", "program": "dft", "known_error": "On molecular and organic crystals with hydrogen in our tests, none with a Hubbard U, it put 14 formation energies 0.1 eV per atom below their measured enthalpies, and made volumes 5% too small, on average. Its competing phases and elements may have used any of our builds. Put on one zero, their energies agreed within 0.13 meV per atom in nine of ten, but about one magnetic run in fifty ended in another state."}, "notes": ["The hull is built from a list of measured and predicted phases of these elements, in the same method. Most of those were relaxed by a learned potential and then loosely by DFT, which in a few left the potential's cell as it was.", "The formation energy leaves out zero-point energy, which matters with so much hydrogen.", "The cohesive energy is relative to free atoms, and not to free molecules.", "An organic compound can lie far above the hull and still keep, since its bonds change only over high barriers.", "The groups are judged by their atoms' distances, and leave out bonds to metals.", "A label such as C1 counts that element's sites, in the structure's order.", "The formation energy is relative to graphite, H₂ molecules, O₂ molecules, N₂ molecules and Cl₂ molecules.", "Our list of phases has no other structure of this formula, so none was compared.", "In a crystal of molecules, the gap in r²SCAN+rVV10 was typically 35 to 45% narrower than by G₀W₀ in our tests."], "values": {"formation_energy_eV_per_atom": -0.038, "energy_above_hull_meV_per_atom": 379, "cohesive_energy_eV_per_atom": 4.72, "band_gap_eV": 3.4, "gap_is_direct": false, "least_direct_gap_eV": 3.42, "density_g_per_cm3": 1.63, "volume_Å3_per_atom": 10.1, "magnetic_order": "none", "covalent_groups_of_non_metals_per_formula_unit": {"C7H7ClN4O": 1}, "dimensions_of_bonding": 0, "is_polar": false, "nearest_neighbours_Å": {"C–H": 1.08, "N–N": 1.3, "C–O": 1.33, "C–N": 1.34, "C–C": 1.36, "C–Cl": 1.72}, "neighbours": {"C1 and C13": "3 H at 1.09 Å and 1 C at 1.50 Å", "C2 and C14": "1 H at 1.08 Å, 1 N at 1.36 Å and 1 C at 1.36 to 1.37 Å (N–C–C 115°)", "C3 and C11": "2 H at 1.09 Å (108° apart), 1 O at 1.45 Å and 1 C at 1.50 Å (O–C–C 107 to 108°)", "C4 and C12": "2 C at 1.36 to 1.41 Å (123° apart) and 1 Cl at 1.72 to 1.73 Å", "C5 and C10": "2 N at 1.34 to 1.36 Å and 1 C at 1.42 Å", "C6 and C9": "1 H at 1.08 Å and 2 C at 1.38 to 1.41 Å (C–C–C 119 to 120°)", "C7 and C8": "1 O at 1.33 Å and 2 C at 1.38 to 1.42 Å", "H1, H2, H3, H4, H5, H6, H7, H8, H9, H10, H11, H12, H13 and H14": "1 C at 1.08 to 1.09 Å", "O1 and O2": "2 C at 1.33 to 1.45 Å (116° apart)", "N1, N2, N6 and N8": "2 N at 1.30 to 1.36 Å (106 to 113° apart)", "N3 and N7": "1 N at 1.35 to 1.36 Å and 2 C at 1.36 Å", "N4 and N5": "1 N at 1.34 Å and 1 C at 1.34 Å (N–N–C 105 to 106°)", "Cl1 and Cl2": "1 C at 1.72 to 1.73 Å"}, "lowest_mixture_of_other_formulas": [{"formula": "C", "share_of_atoms": 0.325}, {"formula": "NH4Cl", "space_group": "P-43m", "share_of_atoms": 0.3, "formation_energy_eV_per_atom": -0.706, "structure_is_from": "the Materials Project"}, {"formula": "NH4CH2O2N", "space_group": "Ibam", "share_of_atoms": 0.275, "formation_energy_eV_per_atom": -0.731, "structure_is_from": "the Materials Project"}, {"formula": "N2", "space_group": "P4_2/mnm", "share_of_atoms": 0.1, "formation_energy_eV_per_atom": -0.047, "structure_is_from": "the Materials Project"}], "energy_above_that_mixture_meV_per_atom": 379}, "structure": {"cell": {"a": 7.498, "b": 9.992, "c": 11.725, "alpha": 106.56, "beta": 94.54, "gamma": 103.6}, "sites": [["C", "2i", 0.0717, 0.3575, 0.0364], ["C", "2i", 0.1134, 0.817, 0.4912], ["C", "2i", 0.1507, 0.2359, 0.0472], ["C", "2i", 0.1647, 0.6908, 0.4601], ["C", "2i", 0.1834, 0.8301, 0.7004], ["C", "2i", 0.225, 0.629, 0.5451], ["C", "2i", 0.2347, 0.6977, 0.6666], ["C", "2i", 0.2787, 0.1633, 0.2028], ["C", "2i", 0.3057, 0.0399, 0.1245], ["C", "2i", 0.3139, 0.1834, 0.3281], ["C", "2i", 0.3401, 0.5162, 0.7199], ["C", "2i", 0.3649, 0.9393, 0.1712], ["C", "2i", 0.3831, 0.4761, 0.831], ["C", "2i", 0.3971, 0.9566, 0.2915], ["H", "2i", 0.0144, 0.335, 0.9423], ["H", "2i", 0.0399, 0.6342, 0.9099], ["H", "2i", 0.0446, 0.132, 0.0171], ["H", "2i", 0.0614, 0.8681, 0.4309], ["H", "2i", 0.1787, 0.4608, 0.0655], ["H", "2i", 0.2643, 0.2259, 0.9955], ["H", "2i", 0.2234, 0.4341, 0.658], ["H", "2i", 0.2627, 0.5282, 0.5123], ["H", "2i", 0.2818, 0.0171, 0.0277], ["H", "2i", 0.2644, 0.4675, 0.879], ["H", "2i", 0.4132, 0.3709, 0.8042], ["H", "2i", 0.4442, 0.8853, 0.3334], ["H", "2i", 0.4593, 0.5297, 0.6721], ["H", "2i", 0.5038, 0.5554, 0.8915], ["O", "2i", 0.2193, 0.2664, 0.1734], ["O", "2i", 0.2903, 0.6522, 0.7563], ["N", "2i", 0.0868, 1.0083, 0.6651], ["N", "2i", 0.1202, 0.0299, 0.7804], ["N", "2i", 0.1268, 0.8817, 0.6119], ["N", "2i", 0.1794, 0.9244, 0.8066], ["N", "2i", 0.2994, 0.2869, 0.4257], ["N", "2i", 0.3461, 0.2443, 0.5194], ["N", "2i", 0.3699, 0.0805, 0.3654], ["N", "2i", 0.3886, 0.1215, 0.4873], ["Cl", "2i", 0.1572, 0.6018, 0.3095], ["Cl", "2i", 0.3989, 0.7872, 0.0711]], "relaxed_in": "r²SCAN+rVV10", "before_relaxation": {"source": "a measured one from the Crystallography Open Database", "space_group": "P-1", "cell": {"a": 7.792, "b": 10.213, "c": 11.809, "alpha": 105.66, "beta": 94.91, "gamma": 102.04}, "sites": [["C", "2i", 0.0662, 0.3473, 0.0328], ["C", "2i", 0.111, 0.8136, 0.4897], ["C", "2i", 0.1457, 0.2306, 0.0441], ["C", "2i", 0.1622, 0.6922, 0.4596], ["C", "2i", 0.185, 0.8243, 0.6963], ["C", "2i", 0.2251, 0.631, 0.5429], ["C", "2i", 0.2367, 0.6961, 0.661], ["C", "2i", 0.2762, 0.1597, 0.2], ["C", "2i", 0.3061, 0.0404, 0.1269], ["C", "2i", 0.3103, 0.182, 0.3246], ["C", "2i", 0.3437, 0.5187, 0.719], ["C", "2i", 0.369, 0.9451, 0.1763], ["C", "2i", 0.3887, 0.4843, 0.8319], ["C", "2i", 0.4021, 0.9651, 0.2938], ["H", "2i", 0.021, 0.3316, 0.9508], ["H", "2i", 0.029, 0.6484, 0.9209], ["H", "2i", 0.057, 0.1423, 0.0158], ["H", "2i", 0.0688, 0.8524, 0.4335], ["H", "2i", 0.1551, 0.4341, 0.0611], ["H", "2i", 0.2418, 0.2249, 0.9974], ["H", "2i", 0.2458, 0.4463, 0.6676], ["H", "2i", 0.2583, 0.5467, 0.5175], ["H", "2i", 0.2851, 0.0221, 0.0448], ["H", "2i", 0.2876, 0.4788, 0.8731], ["H", "2i", 0.4206, 0.3959, 0.8134], ["H", "2i", 0.4437, 0.9012, 0.3252], ["H", "2i", 0.4452, 0.5256, 0.677], ["H", "2i", 0.4866, 0.5562, 0.8816], ["O", "2i", 0.2117, 0.2594, 0.1686], ["O", "2i", 0.2947, 0.6514, 0.752], ["N", "2i", 0.0825, 0.998, 0.662], ["N", "2i", 0.1193, 0.0171, 0.7763], ["N", "2i", 0.1261, 0.8753, 0.61], ["N", "2i", 0.1817, 0.9136, 0.8017], ["N", "2i", 0.2936, 0.2839, 0.4181], ["N", "2i", 0.3435, 0.2459, 0.5146], ["N", "2i", 0.3711, 0.0853, 0.3647], ["N", "2i", 0.3913, 0.1279, 0.4861], ["Cl", "2i", 0.1531, 0.6072, 0.3101], ["Cl", "2i", 0.4066, 0.7976, 0.0801]]}}, "measured": ["Measured at an unlisted temperature: a = 7.792 Å, b = 10.213 Å, c = 11.809 Å, α = 105.66°, β = 94.91° and γ = 102.04° (Reisinger et al., Organic & biomolecular chemistry, 2004; COD 7150316). The relaxed volume is 7.6% smaller. In the measured cell, the relaxed fractional coordinates put every atom but H within 0.13 Å of its measured place, and every H within 0.29 Å. A measured place of H is often rough, above all where it was found with X-rays, which hardly see H and put it too near the atom that it is bonded to."], "notes_on_the_results": {"notes": ["DFT reaches this structure both by itself and after a learned potential has taken the relaxation's first steps. No distortion of lower symmetry was looked for, except any that an order of spins or orbitals brings, so the crystal may be unstable against one.", "Its volume ends 8% smaller than in the measured structure from which it began. The calculation leaves out thermal and zero-point expansion.", "The strongest bonds, judged by their lengths, form separate C₇H₇ON₄Cl groups, and the shortest contact between those is H–N at 2.29 Å. Between atoms other than H it is C–N at 3.06 Å.", "No moments survive from a start with parallel spins.", "The band gap is indirect, from a point near k = (0.18, −0.34, 0.56) to the zone-boundary point k = (0.5, −0.5, 0). The least direct gap lies at a point near k = (0.21, 0.46, −0.25). Here k is in the reciprocal axes of the conventional cell."]}, "run_times": {"relaxation_and_ground_state": ["The learned potential PET-MAD, first guess at the structure, which DFT may not use (80 atoms): 66 s on 4 vCPUs (AMD EPYC).", "r²SCAN+rVV10 single point, 2 runs (80 atoms, 12 k-points, spin-polarised): 22 to 24 s each on 16 vCPUs (Intel Xeon).", "r²SCAN+rVV10 relaxation, 5 runs (80 atoms): from 14 s (12 k-points, 2 steps) to 44 s (60 k-points, 2 steps) on 16 vCPUs, summing to 2.5 min.", "r²SCAN+rVV10 single point with band energies, 3 runs (80 atoms, 12 k-points): from 16 s (bands at 15 k-points) to 51 s (bands at 84 k-points) on 16 vCPUs (Intel Xeon), summing to 99 s.", "Together these used 83 vCPU-minutes."]}}